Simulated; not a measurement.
{"formula": "TlCe4S8", "space_group": "C2/m", "property": "band gap", "method": {"name": "HSE06, without phonons or spin–orbit coupling", "program": "The DFT code, with its own PAW data", "known_error": "We have no test on such magnets, and in our tests on 44 magnetic insulators of 3d metals HSE06 missed the measured gap by 0.7 eV on average."}, "notes": ["Spin–orbit coupling, which is left out, may narrow this gap.", "In our tests on 202 insulators with thallium, it took 0.15 eV off the gap in the median, and up to 1.0.", "HSE06 with spin–orbit coupling isn't set up here for magnets.", "The remaining notes are on the crystal's structure and ground state.", "r²SCAN leaves the 4f electron of trivalent Ce at the Fermi level, which can make an insulator a metal. A partly filled 4f shell has several states in r²SCAN, and a calculation can end in one that is up to 0.1 eV per atom above the lowest.", "r²SCAN+rVV10 can give a metal moments that are too large, or that the real one lacks, and can choose the wrong order."], "caution": "The crystal's structure or ground state is in some doubt; see the notes after the results.", "values": {"band_gap_eV": 1.17, "gap_type": null, "least_direct_gap_eV": null, "band_gap_with_spin_orbit_eV": null, "sizes_of_the_largest_moments_within_atomic_spheres_μB": {"Ce": 0.99}}, "structure": {"cell": {"a": 14.287, "b": 8.266, "c": 9.882, "beta": 134.88}, "sites": [["Tl", "2a", 0, 0, 0], ["Ce", "4h", 0, 0.2527, 0.5], ["Ce", "4i", 0.2703, 0, 0.5395], ["S", "4i", -0.0025, 0, 0.3182], ["S", "4i", 0.4738, 0, 0.292], ["S", "8j", 0.2395, 0.2344, 0.3037]], "relaxed_in": "r²SCAN+rVV10", "starting_structure": "a calculated one from the Alexandria database"}, "ground_state": {"method": "r²SCAN+rVV10", "program": "dft", "energy_above_hull_meV_per_atom": 167, "band_gap_eV": 0.0, "band_gap_with_spin_orbit_eV": 0.0, "magnetic_order": "ferromagnetic", "kind_of_order_is_decided_in_this_method": false}, "notes_on_the_results": {"notes": ["By itself the majority spin has a gap of 1.17 eV, and the minority spin one of 1.56.", "The band edges were sought over the whole zone, but the least direct gap wasn't.", "HSE06's state is the lowest that the DFT code found in a search among other orbitals, spin states and valences, in the ground state's cell and magnetic order.", "It lies 8.7 meV per atom below the state that HSE06 reaches without a search, which over the whole zone has no gap, or one under 0.05 eV.", "That search began from unequal moments on like atoms, after one from the ground state's moments had ended higher.", "Atoms of Ce whose moments are alike in size in r²SCAN+rVV10, at about 0.54 μB, have from 0.00 to 0.99 μB in it.", "Its electrons have less symmetry than the structure, which wasn't relaxed in that state.", "A distortion would probably widen the gap.", "The search can miss a lower state, and doesn't try orders of the charges or orbitals that need a larger cell.", "The gap is from a k-mesh of 45 points, and changes by under 1% on one of 112.", "The structure was relaxed as a metal's, since r²SCAN+rVV10 leaves it no gap.", "The remaining notes are on the crystal's structure and ground state.", "The magnetic order is undecided, since the lowest states are too close to rank with confidence.", "The ground state's Fermi level lies less than 0.1 eV above a gap of about 0.8 eV, with 1 electron between them for every 13 atoms.", "Spin–orbit coupling takes the ground state's density of states at the Fermi level from 0.84 to 1.13 per eV per atom. So large a change may come from a sharp peak, and is then unreliable."]}, "run_times": {"this_property": ["HSE06 single point (13 atoms, 45 k-points, spin-polarised): 1.8 min on 16 vCPUs (Intel Xeon).", "HSE06 first search for a lower state of the electrons (13 atoms, 45 k-points, spin-polarised): 15 min on 16 vCPUs (Intel Xeon).", "HSE06 single point from unequal moments (13 atoms, 45 k-points, spin-polarised): 95 s on 16 vCPUs (Intel Xeon).", "HSE06 search for a lower state of the electrons (13 atoms, 45 k-points, spin-polarised): 11 min on 16 vCPUs (Intel Xeon).", "HSE06 single point with a search for the band edges (13 atoms, 45 k-points, spin-polarised): 92 s on 16 vCPUs (Intel Xeon).", "HSE06 single point with a search for the band edges, on a denser k-mesh (13 atoms, 112 k-points, spin-polarised): 4.9 min on 16 vCPUs (Intel Xeon).", "HSE06 single point, repeated for the band edges of the state without a search (13 atoms, 45 k-points, spin-polarised): 2.1 min on 16 vCPUs (Intel Xeon).", "HSE06 single point for the band edges of the state without a search (13 atoms, 45 k-points, spin-polarised): 60 s on 16 vCPUs (Intel Xeon).", "Together these used 11 vCPU-hours."]}}